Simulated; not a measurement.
{"formula": "Cr(Se2O5)(HSeO3)", "space_group": "Pnma", "property": "altermagnetism and spin splitting", "method": {"name": "r²SCAN+U (U = 1 eV on Cr)", "program": "dft", "known_error": "Its classing of a given order agreed with a second analysis for all 137 antiferromagnets in our tests, and r²SCAN overstated the largest splitting by 40% in the one metal that we set against photoemission (Yang et al., arXiv:2405.12575)."}, "notes": ["These values belong to the calculated collinear order, which may well not be the real one, and another order would have others.", "In the calculated order, spins are opposed in all of the Cr–Cr pairs at 5.64 Å and in none at 5.83 Å. The real crystal's pattern can be another.", "The remaining notes are on the crystal's structure and ground state.", "In our tests on oxides, the gap in r²SCAN with a U missed measured ones by 0.5 eV on average, and was about as often too wide as too narrow.", "r²SCAN+U can choose the wrong magnetic order, or give one to a crystal that really has none."], "caution": "Some of these results are doubtful; see the notes after them.", "values": {"is_altermagnet": true, "largest_spin_moment_within_a_sphere_μB": 2.43, "wave_type": "d", "mean_splitting_in_the_top_1_eV_of_filled_states_eV": 0.001, "mean_splitting_in_the_bottom_1_eV_of_empty_states_eV": 0.016, "largest_splitting_in_those_filled_states_eV": 0.009, "is_clearly_below_other_sorts_of_order": false, "best_other_order_less_best_altermagnet_meV_per_magnetic_atom": 0.4}, "structure": {"cell": {"a": 8.852, "b": 11.273, "c": 7.598}, "sites": [["Cr", "4a", 0, 0, 0], ["H", "4c", 0.134, 0.25, 0.4469], ["Se", "4c", 0.4869, 0.25, 0.3046], ["Se", "8d", 0.2206, 0.6074, 0.2931], ["O", "4c", 0.0258, 0.25, 0.4236], ["O", "4c", 0.1852, 0.25, 0.7797], ["O", "8d", 0.0951, 0.1348, 0.1282], ["O", "8d", 0.1176, 0.0308, 0.7836], ["O", "8d", 0.1665, 0.6031, 0.0811]], "relaxed_in": "r²SCAN+U (U = 1 eV on Cr)", "starting_structure": "a calculated one from the Materials Project"}, "ground_state": {"method": "r²SCAN+U", "program": "dft", "energy_above_hull_meV_per_atom": 8, "magnetic_order": "antiferromagnetic"}, "notes_on_the_results": {"notes": ["It is an altermagnet, of d-wave type. No translation or inversion takes one spin's atoms to the other's, but a twofold screw rotation does. So the two spins' bands are split, with a sign that changes across two surfaces through Γ. Of the orders that were searched, the best that isn't an altermagnet lies within 0.5 meV per Cr of it, which is too close to rank. That compares the best order of each sort on the structure and k-points of the search's rougher runs, and so leaves out what each gains by relaxing. An order that alternates from cell to cell is no altermagnet. For each of the 7 distinct ways to double the cell, the one that is most like this order was also run, with no atom moved from this order's own relaxed structure. The lowest of those, which alternates across the (010) planes, lies within 0.5 meV per Cr of it, which is too close to rank. The energy that is given for the best other order counts the lowest of the doubled cells too.", "The splittings leave out spin–orbit coupling, and are between each band and the same band of the other spin at its k-point. A mean splitting is over a mesh of 251 k-points that is skewed to keep off the planes where symmetry allows no splitting. The largest splitting found in the top 1 eV of the filled states is 0.009 eV, between −0.44 and −0.43 eV from the valence top, at a point near k = (0.38, 0.19, 0.02). Bands are paired in order of energy, which understates a splitting where they cross. Here k is in the reciprocal axes of the conventional cell.", "The remaining notes are on the crystal's structure and ground state.", "The crystal lies 8 meV per atom above another structure of this formula, one from the Materials Project in space group P2_1/c."]}, "run_times": {"this_property": ["r²SCAN+U single point with band energies (52 atoms, 72 k-points, bands at 125 k-points, spin-polarised): 3.0 min on 16 vCPUs (AMD EPYC).", "r²SCAN+U single point, 8 runs (spin-polarised): from 36 s (52 atoms, 32 k-points) to 1.9 min (104 atoms, 16 k-points) on 16 vCPUs (AMD EPYC), summing to 11 min.", "Together these used 3.8 vCPU-hours."]}}